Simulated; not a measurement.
{"step": "Al(Me-amd)Cl2* → Al(Me-amd)Cl* + Cl*", "abbreviations": {"Me-amd": "N,N'-dimethylacetamidinate, C4H9N2"}, "face": "RuAl(110)", "about": "Part of a network of reactions for the thermal atomic layer deposition of RuAl on itself. The slab was cut from the crystal at rev-vdW-DF2's lattice (a = 2.993 Å), and is 6.3 Å thick, with its lowest 50% of atoms held and Al and Ru outermost. In rev-vdW-DF2 its surface energy is 42% above that of the lowest face that was tried, (100), at chemical potentials midway between those of the film's equilibria with its two neighbouring solids. In rev-vdW-DF2's tests of this slab with Cl, CO and an adatom, a finer k-mesh than the energies' moved an energy of adsorption by up to 0.007 eV (0.4%), a wider cell (where the site was the same) by 0.01 eV (0.6%), and more held layers by 0.05 eV (2.7%), where the percentages are of those energies' mean size. The clean slab has no moment in rev-vdW-DF2, but r²SCAN+rVV10 has a magnetic state that is 1 meV an atom lower, which isn't used.", "method": "Plane-wave PAW DFT in our DFT code. rev-vdW-DF2 made the structures and vibrations, from starts that learned potentials proposed, and r²SCAN+rVV10, optB88-vdW and RPBE are single points on those structures. optB88-vdW is close kin to rev-vdW-DF2, so their agreement shows little, and RPBE has no dispersion, so it binds large fragments too weakly. A star marks what is adsorbed. Each fragment is alone in its cell on a clean face, where a film that grows is crowded and rough. Energies are electronic, with no zero-point energy unless they say so. The slab is Al32Ru32, with its lowest 32 atoms held, in a cell of 1.01 nm² by 25 Å, with a dipole correction. Its k-mesh is 2×2 shifted for structures and 3×3 for energies, which are extrapolated from a Gaussian smearing of 0.2 eV. Each energy had a search for lower electronic states. rev-vdW-DF2's also tested for a magnet, and the other methods have spin only where it found one. Wavenumbers are with the slab held still, so by the reduced mass the stretch of a bond to one of its atoms is too low, by up to about half where that atom is much the lighter. Reactants and products are each at their lowest found, and apart, from runs that aren't among those timed here. Free molecules and solids were relaxed in rev-vdW-DF2 too, in cells and meshes of their own, and each method has one cutoff for them and the slab. Atoms count as bonded within 1.22 times the sum of their covalent radii plus 0.1 Å, and hollows of different stacking aren't told apart.", "search": "The learned potential PET-MAD began 18 scans and 40 guesses with the bonds half made, and refined the lowest, which it also tried at 24 other places. Another learned potential climbed from 32 copies of the lowest tops. DFT tried 4 of the lowest paths, and a lower one may exist. Moves between sites and conformers are taken to be faster than the step. One calculator jumped between all these structures, which is the likely cause of any warning on its trajectory's energy.", "known_errors": ["Against 15 barriers of small molecules on Ru, Rh, Ir and NiAl, derived from measurements (three are those of functionals that match molecular beams, one of them RPBE), the mean absolute error was 0.41 eV (46% of the mean size) in rev-vdW-DF2, 0.50 (55%) in r²SCAN+rVV10, 0.35 (39%) in optB88-vdW and 0.16 (18%) in RPBE. On average rev-vdW-DF2 put the 7 from the gas 0.56 eV (77%) too low, the 5 splittings on the surface 0.29 eV (31%) too low and the 3 recombinations 0.28 eV (22%) too high. In rev-vdW-DF2, 29 differences between them of over 0.2 eV (0.87 on average) were 58% off, and 86% had the right sign. So rev-vdW-DF2 missed our pass mark (0.2 eV and 25%, with differences under 50% off and 85% right in sign). RPBE met it. Trends between faces are barely tested. No measured case had a halogen, a precursor or a large ligand, or was on Mo or a silicide.", "In all 26 whole reactions that were checked against tabulated enthalpies (of metal halides, carbonyls and RuO₄), all four methods put the way from the gaseous precursor to the film too far uphill, by a mean 1.6 to 1.9 eV a molecule (47% to 57% of the mean size). Their spread doesn't show this error, and how it's shared among the steps is unknown.", "A random 162 steps were searched again on PET-MAD alone, about three times as hard and from another seed. In rev-vdW-DF2 its top was over 0.1 eV lower (about 14% of a typical barrier) in 24, and that much higher in 11. Only 10 of the lower ones were converged saddles that lead to the products, and those were at most 0.5 eV lower.", "As a test of the program alone, VASP made r²SCAN+rVV10 single points on the same structures for 1099 steps of smaller fragments without spin. Its barriers differed from our DFT code's by a mean 0.004 eV (0.6% of their mean size), and by at most 0.03."], "outcome": "The top is a saddle that was converged on DFT's forces, with a negative curvature along its mode. DFT relaxations from its two sides gave the structures before and after it. Those could stop at 0.05 eV/Å, so either may be a shelf and no true minimum.", "top_above_the_reactants_eV": {"rev-vdW-DF2": 0.09, "r²SCAN+rVV10": 0.14, "optB88-vdW": 0.09, "RPBE": 0.13, "range": "0.05 eV, 44% of their mean size (0.05 eV without RPBE)"}, "top_above_the_free_molecule_eV": {"rev-vdW-DF2": -2.09, "r²SCAN+rVV10": -2.33, "optB88-vdW": -2.06, "RPBE": -0.01, "range": "2.32 eV, 143% of their mean size (0.27 eV without RPBE)", "signs": "too near zero to tell"}, "reaction_energy_eV": {"rev-vdW-DF2": -0.03, "r²SCAN+rVV10": 0.0, "optB88-vdW": -0.03, "RPBE": -0.24, "range": "0.24 eV, of values near zero (0.03 eV without RPBE)", "signs": "too near zero to tell"}, "rates": {"about": "By transition-state theory, at kT/h over the highest in free energy of the top and the two sides, with no tunnelling, diffusion or count of equivalent paths. Where two fragments meet, a constant is per site, and is to be multiplied by both coverages. The adsorbate's atoms vibrate harmonically on a rigid slab, with imaginary modes and those under 50 cm⁻¹ raised to that, which understates the entropy of what is loosely bound.", "°C": [200, 300, 400], "forward": {"rev-vdW-DF2_zero_point_change_to_the_top_eV": 0.01, "rev-vdW-DF2_prefactor_over_the_top_at_300_°C_per_s": "1.3e+12", "log10_rate_constant_per_s": {"rev-vdW-DF2": [11.0, 11.2, 11.3], "r²SCAN+rVV10": [10.5, 10.8, 11.0], "optB88-vdW": [11.1, 11.3, 11.4], "RPBE": [10.6, 10.8, 11.0], "range": [0.6, 0.5, 0.4], "range_without_RPBE": [0.6, 0.5, 0.4]}}, "backward": {"rev-vdW-DF2_zero_point_change_to_the_top_eV": 0.01, "rev-vdW-DF2_prefactor_over_the_top_at_300_°C_per_s": "8.7e+10", "log10_rate_constant_per_s": {"rev-vdW-DF2": [9.5, 9.7, 9.9], "r²SCAN+rVV10": [9.3, 9.6, 9.7], "optB88-vdW": [9.5, 9.8, 9.9], "RPBE": [6.9, 7.5, 8.0], "range": [2.6, 2.3, 1.9], "range_without_RPBE": [0.2, 0.2, 0.2]}}, "from_the_gas": {"about": "Of an ideal gas that is trapped at every collision, and then either leaves or takes this step, on 15 sites a nm².", "collisions_per_site_and_s_at_10_Pa": [6000.0, 5400.0, 5000.0], "log10_chance_per_collision": {"rev-vdW-DF2": [0.0, 0.0, 0.0], "r²SCAN+rVV10": [0.0, 0.0, 0.0], "optB88-vdW": [0.0, 0.0, 0.0], "RPBE": [-8.2, -8.0, -7.9], "range": [8.2, 8.0, 7.9], "range_without_RPBE": [0.0, 0.0, 0.0]}}}, "in_rev-vdW-DF2": {"apart": {"Al(Me-amd)Cl2*": "Al to 2 Al and 2 Ru; N to 1 Al and 1 Ru; H to 1 Ru; Cl to 1 Ru", "Al(Me-amd)Cl*": "Al to 2 Al and 2 Ru; N to 1 Ru", "Cl*": "Cl to 1 Al and 2 Ru"}, "along_the_path": {"before": {"eV_against_the_top_on_the_structures_mesh": -0.08, "parting_Al1–Cl18_Å": 2.28, "bonded": "Al to 2 Al and 2 Ru; N to 1 Al; N to 1 Ru; Cl to 1 Ru"}, "top": {"eV_against_the_top_on_the_structures_mesh": 0.0, "parting_Al1–Cl18_Å": 2.62, "bonded": "Al to 2 Al and 2 Ru; N to 1 Al; N to 1 Ru; Cl to 1 Ru"}, "after": {"eV_against_the_top_on_the_structures_mesh": -0.12, "parting_Al1–Cl18_Å": 3.2, "bonded": "Al to 2 Al and 2 Ru; N to 1 Al; N to 1 Ru; Cl to 1 Al and 2 Ru"}}, "at_the_top": {"bonds_to_the_slab_Å": {"Al1–Ru(s)": [2.51, 2.55], "Al1–Al(s)": [2.69, 3.04], "N6–Al(s)": [2.12], "N12–Ru(s)": [2.16], "Cl18–Ru(s)": [2.45]}, "own_bonds_Å": {"Al1–N6": 2.0, "C2–N6": 1.49, "N6–C7": 1.41, "C7–C8": 1.51, "C7–N12": 1.3, "N12–C13": 1.47, "Al1–Cl17": 2.15, "Al1–Cl18": 2.62}, "bader_charge_e": -0.18, "bader_charges_e": {"Al1": 2.04, "C2": 0.27, "N6": -1.45, "C7": 0.96, "C8": 0.01, "N12": -1.11, "C13": 0.3, "Cl17": -0.82, "Cl18": -0.62}, "work_function_eV": {"clean": 4.91, "with_it": 4.33}, "d_band_centre_of_the_bonded_atoms_when_clean_eV": -0.83, "largest_move_of_a_slab_atom_Å": 0.15, "wavenumbers_cm-1": "79i 53 64 77 84 101 119 125 154 168 176 196 209 227 246 257 268 322 339 396 413 497 561 570 635 787 930 983 1014 1055 1063 1082 1095 1118 1235 1350 1358 1390 1396 1413 1423 1426 1437 1458 1543 2818 2870 2950 2961 2979 2994 3014 3037 3052", "structure_Å": "Al1 0.00 0.00 1.99; C2 1.16 -2.47 2.91; H3 0.15 -2.73 2.58; H4 1.85 -3.29 2.63; H5 1.14 -2.38 4.01; N6 1.58 -1.19 2.26; C7 2.76 -0.72 2.89; C8 2.67 -0.37 4.35; H9 3.28 -1.04 4.97; H10 3.02 0.66 4.52; H11 1.63 -0.42 4.69; N12 3.86 -0.63 2.19; C13 5.07 -0.13 2.86; H14 5.44 0.76 2.31; H15 4.91 0.15 3.91; H16 5.86 -0.90 2.81; Cl17 -1.12 0.15 3.83; Cl18 1.54 2.10 2.29; Al(s) -1.86 1.32 -0.01; Al(s) 1.59 -1.14 0.14; Ru(s) 0.74 1.44 0.08; Ru(s) -1.07 -1.15 -0.02; Ru(s) 4.16 -1.10 0.11"}}, "notes": ["No barrier was sought between the gas and its adsorbed state."], "run_times": ["a search for a fragment's poses with the learned potential PET-MAD (82 atoms): 688 s on 16 vCPUs (AMD EPYC).", "a search for a step's saddles with the learned potential PET-MAD (82 atoms): 797 s on 16 vCPUs (AMD EPYC).", "rev-vdW-DF2 search for a saddle and its ends in our DFT code, with the learned potential PET-MAD choosing the steps, 2 runs (82 atoms): 283 to 440 s each on 16 vCPUs (AMD EPYC).", "rev-vdW-DF2 relaxation of a slab in our DFT code (64 atoms): 22 s on 16 vCPUs (AMD EPYC).", "rev-vdW-DF2 single point on a slab in our DFT code, with a search for lower electronic states, 3 runs (64 to 82 atoms): 15 to 615 s each on 16 vCPUs (AMD EPYC, Intel Xeon).", "r²SCAN+rVV10 single point on a slab in our DFT code, with a search for lower electronic states, 2 runs (64 to 82 atoms): 202 to 284 s each on 16 vCPUs (Intel Xeon).", "optB88-vdW single point on a slab in our DFT code, with a search for lower electronic states, 2 runs (64 to 82 atoms): 29 to 78 s each on 16 vCPUs (AMD EPYC, Intel Xeon).", "RPBE single point on a slab in our DFT code, with a search for lower electronic states, 2 runs (64 to 82 atoms): 24 to 43 s each on 16 vCPUs (AMD EPYC).", "searches for saddles and their ends with a learned potential, and not DFT (82 atoms): 22 s on one shared H100.", "rev-vdW-DF2 force constants of an adsorbate by finite differences in our DFT code, 3 runs (82 atoms): 420 to 490 s each on 16 vCPUs (AMD EPYC)."]}